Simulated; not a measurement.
{"formula": "CaLa3Ag4", "space_group": "P4/mmm", "property": "Bader charges", "method": {"name": "r²SCAN, with Bader's analysis of the density", "program": "our DFT code", "known_error": "In our tests on over 100 crystals, our DFT code's and VASP's mean charges of an element differed by 0.01 e in the median, and by about 0.3 e at most, in perchlorates, where our DFT code's match a calculation with all the electrons."}, "notes": ["A Bader charge is not an oxidation state: in a salt it's usually smaller, and in an alloy it also counts how the atoms share the space.", "Our own script averages the atoms' charges, and gives any maximum of the density on a bond between two like atoms of a non-metal or metalloid to those atoms.", "Electrons between the atoms, as in an electride, count as an atom's unless the density has a maximum there."], "values": {"mean_charges_e": {"Ca": 1.34, "La": 1.31, "Ag": -1.32}, "mean_basin_volumes_Å3": {"Ca": 15.4, "La": 24.9, "Ag": 31.6}}, "structure": {"cell": {"a": 5.373, "c": 7.503}, "sites": [["Ca", "1a", 0, 0, 0], ["La", "1b", 0, 0, 0.5], ["La", "1c", 0.5, 0.5, 0], ["La", "1d", 0.5, 0.5, 0.5], ["Ag", "4i", 0, 0.5, 0.2476]], "relaxed_in": "r²SCAN", "starting_structure": "a calculated one from the Alexandria database"}, "ground_state": {"method": "r²SCAN", "program": "our DFT code", "energy_above_hull_meV_per_atom": 11, "magnetic_order": "none"}, "run_times": {"this_property": ["Our DFT code, r²SCAN single point with Bader charges (8 atoms, 392 k-points): 17 s on 4 vCPUs (AMD EPYC)."]}}